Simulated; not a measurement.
{"material": "amorphous Ta₃₉Ti₂₉B₂₄Nb₈", "nominal_atomic_percent": {"B": 24.0, "Nb": 8.0, "Ta": 39.0, "Ti": 29.0}, "how_its_cells_were_made": "The learned potential PET-MAD-S 1.6 cooled 6 melts of about 100 atoms (starting temperature 4400 to 4500 K) at 120 K/ps, with its pressure corrected to DFT's, to 45% of their starting temperature, and then to 300 K in a few ps. VASP, in r²SCAN at one k-point, without spin, then relaxed each glass's atoms and volume at 0 K. So fast a quench leaves more disorder than a real glass has, and the composition may really crystallise or unmix.", "cell": "Number 1 of 6. One cell's values scatter about the glass's.", "atoms_in_the_cell": {"B": 24, "Nb": 8, "Ta": 38, "Ti": 29}, "structure": {"method": "A learned potential's quench, relaxed in r²SCAN by VASP.", "cubic_cell_side_angstrom": 11.398, "positions_angstrom": {"B": [[7.89, 10.95, 8.0], [10.46, 9.81, 4.51], [5.98, 3.1, 2.95], [3.02, 3.96, 4.26], [7.68, 2.53, 10.01], [10.13, 2.05, 7.08], [7.55, 5.44, 4.14], [7.27, 7.69, 7.93], [5.71, 2.6, 6.67], [5.75, 9.94, 10.66], [8.05, 1.06, 4.49], [11.01, 0.82, 7.85], [1.37, 10.21, 1.86], [5.47, 4.32, 1.82], [10.1, 6.52, 5.76], [1.6, 9.91, 8.25], [8.18, 1.38, 11.31], [2.94, 10.04, 1.14], [6.46, 8.5, 0.03], [2.9, 0.75, 5.56], [2.23, 2.95, 8.78], [0.16, 6.38, 6.65], [11.34, 1.9, 11.15], [4.48, 0.16, 5.34]], "Nb": [[7.79, 6.0, 6.26], [7.95, 2.34, 7.56], [2.15, 7.92, 1.86], [6.24, 2.3, 0.69], [10.07, 4.39, 6.86], [7.98, 9.24, 9.69], [9.18, 7.45, 3.91], [3.61, 5.12, 9.29]], "Ta": [[1.18, 4.97, 8.16], [10.43, 8.24, 10.84], [8.35, 10.36, 3.57], [10.6, 9.97, 8.5], [3.8, 2.21, 10.47], [5.99, 0.71, 3.16], [8.22, 4.65, 9.01], [6.33, 0.54, 9.65], [3.71, 2.72, 2.1], [4.04, 8.3, 11.11], [8.29, 8.28, 1.45], [0.83, 4.5, 5.16], [7.3, 3.2, 4.86], [8.26, 6.43, 11.03], [3.63, 10.64, 9.55], [8.53, 1.86, 2.36], [5.32, 7.42, 6.42], [7.38, 10.86, 0.78], [2.52, 6.62, 6.1], [9.75, 4.72, 3.88], [11.25, 0.15, 3.12], [0.86, 11.19, 6.07], [3.26, 11.1, 3.34], [3.64, 5.24, 0.69], [9.6, 7.14, 8.18], [3.87, 1.22, 7.59], [6.62, 0.43, 6.2], [1.55, 6.64, 11.03], [10.88, 2.92, 9.06], [11.27, 2.82, 2.06], [9.49, 11.4, 6.18], [3.38, 7.88, 8.53], [3.28, 9.82, 6.44], [1.27, 0.82, 9.41], [1.46, 3.66, 11.08], [1.7, 2.05, 4.05], [9.35, 3.36, 0.05], [5.65, 9.7, 4.8]], "Ti": [[0.4, 6.97, 4.1], [10.24, 11.3, 0.51], [4.6, 0.12, 0.69], [5.96, 6.87, 9.54], [10.64, 6.04, 1.51], [1.86, 5.09, 2.65], [7.67, 4.77, 2.1], [3.33, 3.87, 6.64], [1.76, 0.86, 0.88], [8.16, 9.03, 6.45], [5.79, 6.7, 1.44], [5.64, 3.17, 8.89], [3.91, 7.72, 3.84], [0.82, 7.7, 8.65], [1.44, 9.32, 4.1], [5.09, 5.06, 4.01], [5.77, 4.82, 7.24], [4.52, 2.34, 4.79], [10.16, 2.25, 4.79], [1.05, 2.36, 6.83], [11.39, 8.62, 6.26], [1.37, 9.64, 10.74], [9.31, 0.75, 9.47], [6.63, 7.48, 3.88], [6.29, 4.61, 11.02], [10.85, 9.0, 2.18], [10.71, 5.46, 10.18], [5.29, 9.37, 2.02], [5.76, 9.59, 8.1]]}}, "density": {"method": "The volume that VASP's r²SCAN gave after the learned potential's quench.", "known_error": "Against 31 measured amorphous metals it was 3% high on average, and its root-mean-square error in a change was 9%.", "g_per_cm3": 10.4}, "resistivity": {"method": "Calculated by the Kubo–Greenwood formula, in r²SCAN without spin, by our plane-wave PAW DFT code, at 500 eV on a shifted 3×3×3 mesh. The formula's delta function is broadened to a half-width of 0.1 eV at 1/e of its height. The conductivity is averaged over the axes. The structure is VASP's relaxed one, with no thermal motion, so the temperature enters only by the Fermi function. Spin–orbit coupling, localisation beyond the cell, and a real sample's impurities, voids and surfaces are left out.", "known_error": "It narrowly missed our bar on 93 measured amorphous metals with under 40% of Mn, Fe and Co. It was about 10% low on average, and the root-mean-square error of the logarithm was 26% (32% among films), against 53% for one constant. By a split made afterwards, the 71 that are based on transition metals give 21% against 28%, with 83% of clearly different pairs in the right order, where our bar is 85%. All ten that measure over 300 µΩ cm came out at 0.4 to 0.7 of that. Only one of the 93 held nitrogen, and none was a boride or phosphide of an early transition metal.", "cautions": ["Some of these results are doubtful; see the notes after them."], "at_300_k_microohm_cm": 190.0, "at_other_broadenings_microohm_cm": {"0.05 eV": 192.0, "0.2 eV": 179.0, "0.4 eV": 164.0}, "notes_on_the_results": {"cautions": ["In this cell, the program found no broadening at which the conductivity is level at 300 K.", "Among the checked alloys that were calculated at 100 to 200 µΩ cm, one constant did as well as this method (22%), so a small difference from another such alloy may not be real."]}}, "density_of_states": {"method": "Our sums over the same levels, in r²SCAN without spin, by our plane-wave PAW DFT code, each broadened by exp(−x²/s²) with s = 0.15 eV, and counting both spins.", "known_error": "It wasn't checked against measurements. A measured Sommerfeld coefficient is larger than the bare one, by the electrons' coupling to vibrations and spins.", "at_the_fermi_level_per_ev_and_atom": 0.71}, "run_times": ["r²SCAN ground state and Kubo–Greenwood sums in our DFT code (99 atoms): 239 s on 16 vCPUs (AMD EPYC)."]}